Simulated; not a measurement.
{"formula": "Mn2CuAl3", "space_group": "P4/mmm", "property": "optical response and colour of a metal", "method": {"name": "r²SCAN", "program": "dft", "known_error": "In our tests on 21 metals, its reflectance near 633 nm missed the measured one by 4 percentage points in the median, but by 19 to 28 in copper, TiN and AuAl₂, and in an earlier test by 38 in VN."}, "notes": ["The spectrum is that of independent particles, without local fields or spin–orbit coupling. The free electrons' damping isn't calculated, but taken as 0.1 eV. The transitions between bands are smeared by 0.1 eV, and their lifetimes, which would smooth peaks and dips, are left out.", "A reflectance is a flat surface's at normal incidence, and the colour is that of its mirror reflection in daylight. They and ε are means over polarisations. The film is free-standing and has that mean ε, and the sunlight is AM1.5G. The sphere is far smaller than the wavelength, and a value for a range is a mean over photon energy. The dip is the lowest clear local minimum from 390 to 750 nm, and its place is only rough.", "These are the figures of the magnetic order that is given, and can change much with that order. The plasma energy and colour can be far off if the moments are false.", "The lowest plasmon is taken as the first energy at which ε₁ rises through zero with an ε₂ under 2, or under 5 if that zero is sharp. The strongest peak of energy loss can lie far higher. Over 8 eV ε₁ often grazes zero, so the plasmon can be many eV wide, and another zero could have counted. Its energy hasn't been tested against measurement.", "The remaining notes are on the crystal's structure and ground state.", "r²SCAN can give a metal moments that are too large, or that the real one lacks, and can choose the wrong order.", "r²SCAN's large moments on Mn made several metals' volumes over 5% too large in our tests."], "values": {"unscreened_plasma_energy_of_free_electrons_eV": 4.2, "least_unscreened_plasma_energy_over_polarisations_eV": 3.75, "polarisation_of_plasmon_and_onset": "along c", "lowest_plasmon_eV": 17.4, "interband_onset_eV": null, "reflectance_percent": {"450 nm": 54, "550 nm": 54, "633 nm": 56, "650 nm": 57}, "permittivity_at_633_nm": {"ε1": -1.9, "ε2": 21}, "dip_in_reflectance": {"wavelength_nm": 500, "reflectance_percent": 51}, "interband_ε2": {"0.5 eV": 61, "0.75 eV": 67, "1 eV": 39, "1.25 eV": 29, "1.5 eV": 27, "2 eV": 21, "3 eV": 18, "5 eV": 8.4}, "plasmonic_quality_−ε1/ε2_at_633_nm": 0.09, "colour_CIELAB": {"L*": 79, "a*": 3, "b*": 1, "C*": 3}, "sunlight_absorbed_by_an_opaque_piece_percent": 40, "daylight_through_a_10_nm_film_percent": 23, "width_of_hyperbolic_range_eV": 0.0, "absorption_of_a_small_sphere_in_water_um2_per_um3": {"400 to 700 nm": 14, "700 to 1350 nm": 4.7}, "mean_interband_ε2_from_800_to_2500_nm": 44}, "structure": {"cell": {"a": 2.795, "c": 10.367}, "sites": [["Mn", "2g", 0, 0, 0.3284], ["Cu", "1a", 0, 0, 0], ["Al", "1d", 0.5, 0.5, 0.5], ["Al", "2h", 0.5, 0.5, 0.1598]], "relaxed_in": "r²SCAN", "starting_structure": "a guess, made by putting other elements into another crystal's structure, and relaxing or resizing it with learned potentials"}, "ground_state": {"method": "r²SCAN", "program": "dft", "energy_above_hull_meV_per_atom": 2, "magnetic_order": "antiferromagnetic"}, "notes_on_the_results": {"notes": ["The free electrons' plasma energy is 4.20 eV (3.7 across c and 5.0 along c). The plasmon is given for light polarised along c, where the crystal conducts best. That polarisation's ε₁ first rises through zero at 1.90 eV, but with an ε₂ of 21 that is too damped to count as a plasmon. The lowest zero that is sharp, or has little loss, is the plasmon at 17.40 eV.", "Up to 8 eV, the mean ε₂ of the transitions between bands has a local peak of 70 at 0.6 eV. For light polarised along c, the ε₂ of the transitions between bands is already over 1 at 0.3 eV, the lowest energy that is looked at, so no onset is given. A clear window, in which it stays under 1 just above the plasmon, is looked for only where the plasmon lies under 5 eV.", "At 633 nm, by axis, ε is −3.4 + 21i across c and 0.97 + 22i along c. Depending on the polarisation, it reflects 58% across c and 54% along c, a contrast of 3 points by the unrounded values.", "The absorption of a small sphere of it in water has no strong, clear peak between 0.5 and 5 eV, but rises to 61 μm² per μm³ by 5 eV. The sphere's plasmon needs ε₁ near −3.5 and a small ε₂.", "From 1.23 eV to 1.64 eV, ε₁ is negative for one polarisation and positive for another, and that is the widest of several such stretches. But to count as hyperbolic it has to be larger in size than ε₂ in both, and no such range is 0.05 eV wide. Within that stretch it comes nearest at 1.52 eV, where ε is 3.1 + 30i across c and −6.6 + 24i along c."]}, "run_times": {"this_property": ["r²SCAN single point with independent-particle optics (6 atoms, 1,176 k-points, 588-point k-mesh for the optics, 66 bands, k·p interpolation between the k-points, spin-polarised): 1.9 min on 4 vCPUs (AMD EPYC)."]}}